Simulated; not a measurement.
{"formula": "Ca2InGaTe5", "space_group": "Cmc2_1", "property": "band gap under pressure", "method": {"name": "r²SCAN+rVV10, from cells of slightly less and more volume with the shape and atoms relaxed, at 0 K", "program": "dft", "known_error": "In our tests of r²SCAN on nine mostly stiff crystals without moments, the gap's dE/d ln V was on average 1.0 eV from the measured one and its dE/dP 7 meV per GPa, though a soft crystal's error per GPa can be many times that."}, "notes": ["The slopes leave out spin–orbit coupling, which can change them.", "The remaining notes are on the crystal's structure and ground state.", "Without spin–orbit coupling, a narrow gap in r²SCAN+rVV10 of a compound of Sb, Te, Hg or Tl can be too wide as well as too narrow.", "With spin–orbit coupling a gap in r²SCAN+rVV10 is usually too narrow, so it needn't be nearer the real one than the gap without."], "caution": "Some of these results are doubtful; see the notes after them.", "structure": {"cell": {"a": 4.212, "b": 20.133, "c": 13.049}, "sites": [["Ca", "4a", 0, 0.1091, 0], ["Ca", "4a", 0, 0.1161, 0.3722], ["In", "4a", 0, 0.2271, 0.6453], ["Ga", "4a", 0, 0.4344, 0.22], ["Te", "4a", 0, 0.0431, 0.6054], ["Te", "4a", 0, 0.2795, 0.9888], ["Te", "4a", 0, 0.3129, 0.2951], ["Te", "4a", 0, 0.3649, 0.6796], ["Te", "4a", 0, 0.4951, 0.3937]], "relaxed_in": "r²SCAN+rVV10", "starting_structure": "a calculated one from the Alexandria database"}, "values": {"gap_slope_with_pressure_meV_per_GPa": -36.8, "gap_slope_with_log_volume_eV": 1.3, "least_direct_gap_slope_with_log_volume_eV": 0.88, "hydrostatic_bulk_modulus_GPa": 35.4}, "ground_state": {"method": "r²SCAN+rVV10", "program": "dft", "energy_above_hull_meV_per_atom": 68, "band_gap_eV": 0.79, "band_gap_with_spin_orbit_eV": 0.59, "magnetic_order": "none"}, "notes_on_the_results": {"notes": ["With 2% less and more volume (steps of 0.02 in ln V), and the shape and atoms relaxed, the pressure changes by +0.74 and −0.68 GPa, which is a bulk modulus of 35.4 GPa. Each 1% of volume changes a by 0.21%, b by 0.49% and c by 0.31%.", "The r²SCAN+rVV10 gap changes by −27 meV when squeezed and by +25 meV when stretched, so dE/d ln V is 1.30 eV and dE/dP is −36.8 meV per GPa.", "The least direct gap changes by −20 meV when squeezed and by +16 meV when stretched, so its dE/d ln V is 0.88 eV and its dE/dP is −25.0 meV per GPa.", "Its elastic constants didn't settle whether the structure is mechanically stable, and these results are for it with its symmetry kept.", "A slope of under 1 eV in the volume is within the method's error, so even its sign is unsure."]}, "run_times": {"this_property": ["r²SCAN+rVV10 relaxation in a fixed cell, 8 runs (18 atoms, 80 k-points): from 35 s (1 step) to 2.2 min (6 steps) on 16 vCPUs (Intel Xeon), summing to 8.8 min.", "r²SCAN+rVV10 single point with band energies, 3 runs (18 atoms, 80 k-points, bands at 21 k-points): 36 to 39 s each on 16 vCPUs (Intel Xeon), summing to 1.9 min.", "Together these used 2.8 vCPU-hours."]}}